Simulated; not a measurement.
{"formula": "PtCu6Zn", "space_group": "P4/mmm", "property": "relaxed structure and formation energy", "method": {"name": "r²SCAN", "program": "dft", "known_error": "On alloys and other crystals with few anions or none in our tests, it missed measured formation enthalpies by 0.05 eV per atom and volumes by 1.5% on average. Its competing phases and elements may have used any of our builds. Put on one zero, their energies agreed within 0.13 meV per atom in nine of ten, but about one magnetic run in fifty ended in another state."}, "notes": ["A learned potential took the relaxation's first steps, and DFT finished it. No distortion of lower symmetry was looked for, except any that an order of spins or orbitals brings, so the crystal may be unstable against one.", "The values with spin–orbit coupling rest on a further run, with no atom moved. All the others leave it out.", "The hull is built from a list of measured and predicted phases of these elements, in the same method. Most of those were relaxed by a learned potential and then loosely by DFT, which in a few left the potential's cell as it was.", "In our tests the cohesive energies of 22 transition metals missed by 0.4 eV per atom on average, and a compound carries its elements' errors in proportion.", "The states at the Fermi level are averaged over about 0.1 eV.", "A label such as Cu1 counts that element's sites, in the structure's order.", "The formation energy is relative to fcc Pt, fcc Cu and hcp Zn.", "Our list of phases has no other structure of this formula, so none was compared."], "structure": {"cell": {"a": 5.171, "c": 3.654}, "sites": [["Pt", "1a", 0, 0, 0], ["Cu", "2f", 0, 0.5, 0], ["Cu", "4k", 0.2543, 0.2543, 0.5], ["Zn", "1c", 0.5, 0.5, 0]], "relaxed_in": "r²SCAN", "before_relaxation": {"source": "a calculated one from the Alexandria database", "space_group": "P4/mmm", "cell": {"a": 5.25, "c": 3.69}, "sites": [["Pt", "1a", 0, 0, 0], ["Cu", "2f", 0, 0.5, 0], ["Cu", "4k", 0.2539, 0.2539, 0.5], ["Zn", "1c", 0.5, 0.5, 0]]}}, "values": {"formation_energy_eV_per_atom": -0.121, "energy_above_hull_meV_per_atom": 45, "cohesive_energy_eV_per_atom": 3.94, "band_gap_eV": 0.0, "states_at_fermi_level_per_eV_per_atom": 0.28, "unenhanced_sommerfeld_coefficient_mJ_per_K2_per_mol_of_atoms": 0.67, "density_g_per_cm3": 10.91, "volume_Å3_per_atom": 12.21, "magnetic_order": "none", "formation_energy_with_spin_orbit_eV_per_atom": -0.116, "band_gap_with_spin_orbit_eV": 0.0, "states_at_fermi_level_with_spin_orbit_per_eV_per_atom": 0.29, "dimensions_of_bonding": 3, "is_polar": false, "nearest_neighbours_Å": {"Cu–Cu": 2.54, "Cu–Zn": 2.56, "Pt–Cu": 2.59}, "neighbours": {"Pt": "12 Cu (4 at 2.59 and 8 at 2.61 Å) [cuboctahedron]", "Cu1": "8 Cu at 2.58 Å, 2 Pt at 2.59 Å and 2 Zn at 2.59 Å [cuboctahedron]", "Cu2": "8 Cu (2 at 2.54, 4 at 2.58 and 2 at 2.63 Å), 2 Zn at 2.56 Å and 2 Pt at 2.61 Å [cuboctahedron]", "Zn": "12 Cu (8 at 2.56 and 4 at 2.59 Å) [cuboctahedron]"}, "shortest_distances_of_other_pairs_Å": {"Pt–Pt": 3.65, "Zn–Zn": 3.65, "Pt–Zn": 3.66}, "lowest_mixture_of_other_formulas": [{"formula": "PtCu2Zn", "space_group": "P4/mmm", "share_of_atoms": 0.5, "formation_energy_eV_per_atom": -0.333, "structure_is_by_analogy": true}, {"formula": "Cu", "share_of_atoms": 0.5}], "energy_above_that_mixture_meV_per_atom": 45}, "notes_on_the_results": {"notes": ["No lower state came from starting with parallel or opposed spins.", "Its electrons could fill whole bands, but these overlap the next by at least 1.77 eV."]}, "run_times": {"relaxation_and_ground_state": ["The learned potential PET-MAD, first guess at the structure, which DFT may not use (8 atoms): 15 s on 4 vCPUs (AMD EPYC).", "r²SCAN single point, 9 runs: from 8 s (8 atoms, 384 k-points, light settings) to 26 s (16 atoms, 160 k-points, spin-polarised, light settings) on 4 vCPUs (AMD EPYC), summing to 2.1 min.", "r²SCAN single point, 2 runs (16 atoms, spin-polarised, light settings): 15 s (160 k-points) and 26 s (192 k-points) on 16 vCPUs (AMD EPYC).", "r²SCAN relaxation (8 atoms, 350 k-points, 7 steps): 14 s on 4 vCPUs (AMD EPYC).", "r²SCAN relaxation (8 atoms, 882 k-points, 6 steps): 17 s on 16 vCPUs (AMD EPYC).", "r²SCAN single point with band energies (8 atoms, 448 k-points, bands at 228 k-points): 18 s on 4 vCPUs (AMD EPYC).", "r²SCAN single point with density of states (8 atoms, 250 k-points, 2,000-point k-mesh for the density of states): 26 s on 4 vCPUs (AMD EPYC).", "r²SCAN+SOC single point with density of states (8 atoms, 250 k-points, 2,000-point k-mesh for the density of states): 24 s on 16 vCPUs (AMD EPYC).", "Together these used 35 vCPU-minutes."]}}